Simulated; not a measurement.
{"formula": "Ni2MnGa", "space_group": "I4/mmm", "property": "optical response and colour of a metal", "method": {"name": "r²SCAN", "program": "dft", "known_error": "In our tests on 21 metals, its reflectance near 633 nm missed the measured one by 4 percentage points in the median, but by 19 to 28 in copper, TiN and AuAl₂, and in an earlier test by 38 in VN."}, "notes": ["The spectrum is that of independent particles, without local fields or spin–orbit coupling. The free electrons' damping isn't calculated, but taken as 0.1 eV. The transitions between bands are smeared by 0.1 eV, and their lifetimes, which would smooth peaks and dips, are left out.", "A reflectance is a flat surface's at normal incidence, and the colour is that of its mirror reflection in daylight. They and ε are means over polarisations. The film is free-standing and has that mean ε, and the sunlight is AM1.5G. The sphere is far smaller than the wavelength, and a value for a range is a mean over photon energy. The dip is the lowest clear local minimum from 390 to 750 nm, and its place is only rough.", "These are the figures of the magnetic order that is given, and can change much with that order. The plasma energy and colour can be far off if the moments are false.", "The lowest plasmon is taken as the first energy at which ε₁ rises through zero with an ε₂ under 2, or under 5 if that zero is sharp. The strongest peak of energy loss can lie far higher. Over 8 eV ε₁ often grazes zero, so the plasmon can be many eV wide, and another zero could have counted. Its energy hasn't been tested against measurement.", "The remaining notes are on the crystal's structure and ground state.", "r²SCAN can give a metal moments that are too large, or that the real one lacks, and can choose the wrong order."], "structure": {"cell": {"a": 3.88, "c": 6.371}, "sites": [["Ni", "4d", 0, 0.5, 0.25], ["Mn", "2a", 0, 0, 0], ["Ga", "2b", 0, 0, 0.5]], "relaxed_in": "r²SCAN", "starting_structure": "a calculated one from the Materials Project"}, "values": {"unscreened_plasma_energy_of_free_electrons_eV": 6.76, "least_unscreened_plasma_energy_over_polarisations_eV": 6.11, "polarisation_of_plasmon_and_onset": "along c", "lowest_plasmon_eV": 15.21, "interband_onset_eV": null, "reflectance_percent": {"450 nm": 44, "550 nm": 49, "633 nm": 46, "650 nm": 47}, "permittivity_at_633_nm": {"ε1": 0.77, "ε2": 13}, "dip_in_reflectance": {"wavelength_nm": 610, "reflectance_percent": 45}, "interband_ε2": {"0.5 eV": 8.9, "0.75 eV": 7.6, "1 eV": 9.0, "1.25 eV": 9.2, "1.5 eV": 11, "2 eV": 13, "3 eV": 9.6, "5 eV": 7.5}, "colour_CIELAB": {"L*": 75, "a*": -5, "b*": 3, "C*": 6}, "sunlight_absorbed_by_an_opaque_piece_percent": 40, "daylight_through_a_10_nm_film_percent": 29, "width_of_hyperbolic_range_eV": 0.0, "absorption_of_a_small_sphere_in_water_um2_per_um3": {"400 to 700 nm": 20, "700 to 1350 nm": 7.7}, "mean_interband_ε2_from_800_to_2500_nm": 8.9}, "ground_state": {"method": "r²SCAN", "program": "dft", "energy_above_hull_meV_per_atom": 0, "magnetic_order": "ferromagnetic"}, "notes_on_the_results": {"notes": ["The free electrons' plasma energy is 6.76 eV (6.1 across c and 7.9 along c). The plasmon is given for light polarised along c, where the crystal conducts best. That polarisation's ε₁ first rises through zero at 2.00 eV, but with an ε₂ of 9.0 that is too damped to count as a plasmon. The lowest zero that is sharp, or has little loss, is the plasmon at 15.21 eV.", "Up to 8 eV, the mean ε₂ of the transitions between bands has local peaks of 16 at 2.3 eV and 16 at 3.8 eV. For light polarised along c, the ε₂ of the transitions between bands is already over 1 at 0.3 eV, the lowest energy that is looked at, so no onset is given. A clear window, in which it stays under 1 just above the plasmon, is looked for only where the plasmon lies under 5 eV.", "At 633 nm, by axis, ε is 1.6 + 15i across c and −0.83 + 8.3i along c. Depending on the polarisation, it reflects 48% across c and 41% along c, a contrast of 6 points by the unrounded values.", "Between 0.5 and 5 eV, a small sphere of it in water absorbs with its most prominent peak at 3.04 eV, where its cross-section for each volume is 27 μm² per μm³ and ε is 0.17 + 10i for the polarisation that absorbs most. By 5 eV that cross-section has risen further, to 68. The sphere's plasmon needs ε₁ near −3.5 and a small ε₂.", "From 1.47 eV to 1.99 eV, ε₁ is negative for one polarisation and positive for another, and that is the widest of several such stretches. But to count as hyperbolic it has to be larger in size than ε₂ in both, and no such range is 0.05 eV wide. Within that stretch it comes nearest at 1.95 eV, where ε is 1.5 + 15i across c and −1.0 + 8.2i along c."]}, "run_times": {"this_property": ["r²SCAN single point with independent-particle optics (4 atoms, 17×17×17 k-mesh, 32 empty bands, spin-polarised): 16 min on 4 vCPUs (Intel Xeon)."]}}